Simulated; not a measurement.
{"formula": "CsHgHF6", "space_group": "Cm", "property": "relaxed structure and formation energy", "method": {"name": "r²SCAN", "program": "our DFT code", "known_error": "On oxides and halides in our tests, it missed measured formation enthalpies by 0.07 eV per atom and volumes by 1% on average. Its competing phases and elements may have used any of our builds. Put on one zero, their energies agreed within 0.13 meV per atom in nine of ten, but about one magnetic run in fifty ended in another state."}, "notes": ["The values with spin–orbit coupling rest on a further run, with no atom moved. All the others leave it out. In our tests on six compounds, our DFT code and VASP differed by 0.01 eV per atom on average in the coupling's effect on the formation energy.", "The hull is built from a list of measured and predicted phases of these elements, in the same method. Most of those were relaxed by a learned potential and then loosely by DFT, which in a few left the potential's cell as it was.", "A label such as F1 counts that element's sites, in the structure's order.", "The formation energy is relative to bcc Cs, solid Hg, H₂ molecules and F₂ molecules.", "Our list of phases has no other structure of this formula, so none was compared."], "values": {"formation_energy_eV_per_atom": -1.703, "energy_above_hull_meV_per_atom": 0, "cohesive_energy_eV_per_atom": 2.68, "band_gap_eV": 0.78, "gap_is_direct": false, "least_direct_gap_eV": 0.83, "density_g_per_cm3": 5.05, "volume_Å3_per_atom": 16.38, "magnetic_order": "none", "formation_energy_with_spin_orbit_eV_per_atom": -1.72, "band_gap_with_spin_orbit_eV": 0.81, "least_direct_gap_with_spin_orbit_eV": 0.85, "dimensions_of_bonding": 3, "is_polar": true, "nearest_neighbours_Å": {"H–F": 1.0, "Hg–F": 1.92, "Cs–F": 2.98}, "neighbours": {"Cs": "12 F at 2.98 to 3.51 Å [2 more F at 3.70 to 3.75 Å]", "Hg": "6 F (2 at 1.92, 2 at 1.93 and 2 at 2.47 Å) [HgF₄ square]", "H": "1 F at 1.00 Å, facing 1 F at 1.36 Å (F–H···F 175°)", "F1": "1 Hg at 1.92 Å and 1 Cs at 2.98 Å", "F2": "1 Hg at 1.93 Å and 3 Cs (1 at 3.10 and 2 at 3.25 Å)", "F3 and F4": "1 Hg at 1.92 to 1.93 Å and 2 Cs at 3.23 to 3.42 Å", "F5": "1 H at 1.00 Å and 3 Cs (2 at 3.12 and 1 at 3.18 Å)", "F6": "1 H at 1.36 Å (bonded to another atom), 2 Hg at 2.47 Å (Hg–F–Hg 166°) and 1 Cs at 3.51 Å"}, "lowest_mixture_of_other_formulas": [{"formula": "HgF4", "space_group": "P2_1/c", "share_of_atoms": 0.37, "formation_energy_eV_per_atom": -1.067, "structure_is_from": "our own calculations"}, {"formula": "Cs2HgF6", "space_group": "P6_3mc", "share_of_atoms": 0.333, "formation_energy_eV_per_atom": -2.024, "structure_is_by_analogy": true}, {"formula": "CsH3F4", "space_group": "R-3c", "share_of_atoms": 0.296, "formation_energy_eV_per_atom": -2.081, "structure_is_by_analogy": true}], "energy_above_that_mixture_meV_per_atom": -16}, "structure": {"cell": {"a": 9.343, "b": 4.911, "c": 6.474, "beta": 96.86}, "sites": [["Cs", "2a", 0, 0, 0], ["Hg", "2a", 0.3337, 0, 0.5358], ["H", "2a", 0.7414, 0, 0.3005], ["F", "2a", 0.1305, 0, 0.4432], ["F", "2a", 0.2932, 0, 0.8219], ["F", "2a", 0.3767, 0, 0.2515], ["F", "2a", 0.5348, 0, 0.6424], ["F", "2a", 0.6901, 0, 0.155], ["F", "2a", 0.8224, 0, 0.4898]], "relaxed_in": "r²SCAN", "before_relaxation": {"source": "a calculated one from the Alexandria database", "space_group": "Cm", "cell": {"a": 9.081, "b": 5.06, "c": 6.902, "beta": 99.64}, "sites": [["Cs", "2a", 0, 0, 0], ["Hg", "2a", 0.3285, 0, 0.5332], ["H", "2a", 0.7412, 0, 0.2953], ["F", "2a", 0.1108, 0, 0.4372], ["F", "2a", 0.2911, 0, 0.8098], ["F", "2a", 0.3697, 0, 0.2594], ["F", "2a", 0.5433, 0, 0.6464], ["F", "2a", 0.6892, 0, 0.15], ["F", "2a", 0.8165, 0, 0.4789]]}}, "notes_on_the_results": {"notes": ["DFT reaches this structure both by itself and after a learned potential has taken the relaxation's first steps. No distortion of lower symmetry was looked for, except any that an order of spins or orbitals brings, so the crystal may be unstable against one.", "Through its 6 F, Hg shares corners with 2 Hg (Hg–F–Hg 166°). That count leaves out Cs.", "No moments survive from a start with parallel spins.", "The band gap is indirect, from the zone-boundary point k = (0.5, 0.5, −0.5) to Γ. The least direct gap lies at a point near k = (0, 0.5, 0). Here k is in the reciprocal axes of the conventional cell.", "At its size, the gap in r²SCAN is typically 20 to 40% too narrow, by our tests, and can be under half the real one."]}, "run_times": {"relaxation_and_ground_state": ["The learned potential PET-MAD, first guess at the structure, which DFT may not use (9 atoms): 24 s on 4 vCPUs (AMD EPYC).", "Our DFT code, r²SCAN single point, 5 runs (9 atoms): from 12 s (90 k-points) to 22 s (288 k-points) on 4 vCPUs (Intel Xeon), summing to 92 s.", "Our DFT code, r²SCAN relaxation, 3 runs (9 atoms): from 4 s (120 k-points, 3 steps) to 12 s (120 k-points, 9 steps) on 16 vCPUs, summing to 27 s.", "Our DFT code, r²SCAN relaxation, 2 runs (9 atoms, 72 k-points, 6 steps): 17 s each on 4 vCPUs (Intel Xeon).", "Our DFT code, r²SCAN single point with band energies (9 atoms, 160 k-points, bands at 269 k-points): 16 s on 16 vCPUs (Intel Xeon).", "Our DFT code, r²SCAN single point with band energies, 2 runs (9 atoms, 160 k-points): 20 s (bands at 30 k-points) and 24 s (bands at 59 k-points) on 4 vCPUs (Intel Xeon).", "Our DFT code, r²SCAN+SOC single point with band energies (9 atoms, 90 k-points, bands at 13 k-points): 11 s on 16 vCPUs (Intel Xeon).", "Together these used 27 vCPU-minutes."]}}